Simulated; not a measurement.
{"series": "Responses to fields and strains: AlN with 4 Zn on cation sites and 4 Zr on cation sites, in a cell of 48 formula units, as a film", "what_changes": "the strain", "about": "These values are gathered from the members' own records, and the series may have further members that aren't given here. A pair of members is compared in the methods that have both. The methods disagree on it if two put it in opposite orders, each by more than any stated margin, and it's otherwise too close to tell if one is within that margin. Signs are counted likewise. A percentage is null where the mean size is within the margin. Agreement between methods doesn't show that they're right.", "quantities": [{"quantity": "the wurtzite phase's static permittivity along c", "methods_and_checks": ["DFT, for one domain at 0 K, from structures that the learned potential PET-MAD proposed. Each functional has its own relaxations. Against measurements, the static permittivity of stress-free cells in r²SCAN+rVV10 had errors of −35 to +15% (9 values) in AlN and its alloys."], "members": [{"member": "-3%", "r²SCAN+rVV10": 10.85, "r²SCAN": 10.92, "PBEsol": 11.62, "LDA": 11.33}, {"member": "-2%", "r²SCAN+rVV10": 11.12, "r²SCAN": 11.2, "PBEsol": 11.93, "LDA": 11.61}, {"member": "-1%", "r²SCAN+rVV10": 11.4, "r²SCAN": 11.48, "PBEsol": 12.25, "LDA": 11.91}, {"member": "0%", "r²SCAN+rVV10": 11.69, "r²SCAN": 11.76, "PBEsol": 12.59, "LDA": 12.23}, {"member": "1%", "r²SCAN+rVV10": 12.0, "r²SCAN": 12.06, "PBEsol": 12.96, "LDA": 12.6}, {"member": "2%", "r²SCAN+rVV10": 12.35, "r²SCAN": 12.39, "PBEsol": 13.39, "LDA": 13.02}, {"member": "3%", "r²SCAN+rVV10": 12.76, "r²SCAN": 12.77, "PBEsol": 13.92, "LDA": 13.56}], "agreement": {"margin": 0.05, "all methods": {"on_each_member's_sign": {"agree": 7, "disagree": 0}, "on_each_pair's_order": {"agree": 21, "disagree": 0}}, "r²SCAN against r²SCAN+rVV10": {"on_each_member's_sign": {"agree": 7, "disagree": 0}, "on_each_pair's_order": {"agree": 21, "disagree": 0}, "mean_difference": 0.0586, "mean_absolute_difference_as_percent_of_the_mean_size": 0.5, "mean_absolute_difference_in_changes_between_members_as_percent_of_their_mean_size": 3.4}, "PBEsol against r²SCAN+rVV10": {"on_each_member's_sign": {"agree": 7, "disagree": 0}, "on_each_pair's_order": {"agree": 21, "disagree": 0}, "mean_difference": 0.927, "mean_absolute_difference_as_percent_of_the_mean_size": 7.9, "mean_absolute_difference_in_changes_between_members_as_percent_of_their_mean_size": 19.8}, "LDA against r²SCAN+rVV10": {"on_each_member's_sign": {"agree": 7, "disagree": 0}, "on_each_pair's_order": {"agree": 21, "disagree": 0}, "mean_difference": 0.584, "mean_absolute_difference_as_percent_of_the_mean_size": 5.0, "mean_absolute_difference_in_changes_between_members_as_percent_of_their_mean_size": 16.0}}}, {"quantity": "the wurtzite phase's e33, in C/m²", "methods_and_checks": ["DFT, for one domain at 0 K, from structures that the learned potential PET-MAD proposed. Each functional has its own relaxations. Against measurements, the constants e of stress-free cells in r²SCAN+rVV10 had errors of −13 to +24% (14 values) in AlN and its alloys."], "members": [{"member": "-3%", "r²SCAN+rVV10": 1.23, "r²SCAN": 1.18, "PBEsol": 1.31, "LDA": 1.38}, {"member": "-2%", "r²SCAN+rVV10": 1.39, "r²SCAN": 1.34, "PBEsol": 1.48, "LDA": 1.55}, {"member": "-1%", "r²SCAN+rVV10": 1.56, "r²SCAN": 1.51, "PBEsol": 1.66, "LDA": 1.73}, {"member": "0%", "r²SCAN+rVV10": 1.76, "r²SCAN": 1.7, "PBEsol": 1.87, "LDA": 1.95}, {"member": "1%", "r²SCAN+rVV10": 1.98, "r²SCAN": 1.91, "PBEsol": 2.1, "LDA": 2.19}, {"member": "2%", "r²SCAN+rVV10": 2.23, "r²SCAN": 2.16, "PBEsol": 2.38, "LDA": 2.47}, {"member": "3%", "r²SCAN+rVV10": 2.53, "r²SCAN": 2.44, "PBEsol": 2.72, "LDA": 2.82}], "agreement": {"margin": 0.015, "all methods": {"on_each_member's_sign": {"agree": 7, "disagree": 0}, "on_each_pair's_order": {"agree": 21, "disagree": 0}}, "r²SCAN against r²SCAN+rVV10": {"on_each_member's_sign": {"agree": 7, "disagree": 0}, "on_each_pair's_order": {"agree": 21, "disagree": 0}, "mean_difference": -0.0629, "mean_absolute_difference_as_percent_of_the_mean_size": 3.5, "mean_absolute_difference_in_changes_between_members_as_percent_of_their_mean_size": 3.0}, "PBEsol against r²SCAN+rVV10": {"on_each_member's_sign": {"agree": 7, "disagree": 0}, "on_each_pair's_order": {"agree": 21, "disagree": 0}, "mean_difference": 0.12, "mean_absolute_difference_as_percent_of_the_mean_size": 6.6, "mean_absolute_difference_in_changes_between_members_as_percent_of_their_mean_size": 7.8}, "LDA against r²SCAN+rVV10": {"on_each_member's_sign": {"agree": 7, "disagree": 0}, "on_each_pair's_order": {"agree": 21, "disagree": 0}, "mean_difference": 0.201, "mean_absolute_difference_as_percent_of_the_mean_size": 11.1, "mean_absolute_difference_in_changes_between_members_as_percent_of_their_mean_size": 10.3}}}, {"quantity": "the wurtzite phase's d33 with its plane clamped, in pm/V", "methods_and_checks": ["DFT, for one domain at 0 K, from structures that the learned potential PET-MAD proposed. Each functional has its own relaxations. Against measurements, the constants d of stress-free cells in r²SCAN+rVV10 had errors of −22 to +28% (9 values) in AlN and its alloys."], "members": [{"member": "-3%", "r²SCAN+rVV10": 3.07, "r²SCAN": 2.96, "PBEsol": 3.51, "LDA": 3.54}, {"member": "-2%", "r²SCAN+rVV10": 3.71, "r²SCAN": 3.58, "PBEsol": 4.25, "LDA": 4.26}, {"member": "-1%", "r²SCAN+rVV10": 4.48, "r²SCAN": 4.33, "PBEsol": 5.15, "LDA": 5.14}, {"member": "0%", "r²SCAN+rVV10": 5.46, "r²SCAN": 5.27, "PBEsol": 6.3, "LDA": 6.28}, {"member": "1%", "r²SCAN+rVV10": 6.69, "r²SCAN": 6.45, "PBEsol": 7.8, "LDA": 7.76}, {"member": "2%", "r²SCAN+rVV10": 8.31, "r²SCAN": 8.0, "PBEsol": 9.83, "LDA": 9.78}, {"member": "3%", "r²SCAN+rVV10": 10.55, "r²SCAN": 10.09, "PBEsol": 12.76, "LDA": 12.74}], "agreement": {"margin": 0.05, "all methods": {"on_each_member's_sign": {"agree": 7, "disagree": 0}, "on_each_pair's_order": {"agree": 21, "disagree": 0}}, "r²SCAN against r²SCAN+rVV10": {"on_each_member's_sign": {"agree": 7, "disagree": 0}, "on_each_pair's_order": {"agree": 21, "disagree": 0}, "mean_difference": -0.227, "mean_absolute_difference_as_percent_of_the_mean_size": 3.8, "mean_absolute_difference_in_changes_between_members_as_percent_of_their_mean_size": 4.4}, "PBEsol against r²SCAN+rVV10": {"on_each_member's_sign": {"agree": 7, "disagree": 0}, "on_each_pair's_order": {"agree": 21, "disagree": 0}, "mean_difference": 1.05, "mean_absolute_difference_as_percent_of_the_mean_size": 17.3, "mean_absolute_difference_in_changes_between_members_as_percent_of_their_mean_size": 22.8}, "LDA against r²SCAN+rVV10": {"on_each_member's_sign": {"agree": 7, "disagree": 0}, "on_each_pair's_order": {"agree": 21, "disagree": 0}, "mean_difference": 1.03, "mean_absolute_difference_as_percent_of_the_mean_size": 17.1, "mean_absolute_difference_in_changes_between_members_as_percent_of_their_mean_size": 21.9}}}, {"quantity": "the wurtzite phase's thickness coupling kt², in %", "methods_and_checks": ["DFT, for one domain at 0 K, from structures that the learned potential PET-MAD proposed. Each functional has its own relaxations. Against measurements, the coupling of stress-free cells in r²SCAN+rVV10 had errors of −4 to +94% (7 values) in AlN and its alloys."], "members": [{"member": "-3%", "r²SCAN+rVV10": 3.8, "r²SCAN": 3.5, "PBEsol": 4.3, "LDA": 4.7}, {"member": "-2%", "r²SCAN+rVV10": 5.0, "r²SCAN": 4.6, "PBEsol": 5.6, "LDA": 6.0}, {"member": "-1%", "r²SCAN+rVV10": 6.5, "r²SCAN": 6.0, "PBEsol": 7.3, "LDA": 7.8}, {"member": "0%", "r²SCAN+rVV10": 8.5, "r²SCAN": 7.9, "PBEsol": 9.5, "LDA": 10.1}, {"member": "1%", "r²SCAN+rVV10": 11.1, "r²SCAN": 10.4, "PBEsol": 12.5, "LDA": 13.2}, {"member": "2%", "r²SCAN+rVV10": 14.5, "r²SCAN": 13.6, "PBEsol": 16.5, "LDA": 17.3}, {"member": "3%", "r²SCAN+rVV10": 19.1, "r²SCAN": 17.9, "PBEsol": 22.0, "LDA": 23.0}], "agreement": {"margin": 0.15, "all methods": {"on_each_member's_sign": {"agree": 7, "disagree": 0}, "on_each_pair's_order": {"agree": 21, "disagree": 0}}, "r²SCAN against r²SCAN+rVV10": {"on_each_member's_sign": {"agree": 7, "disagree": 0}, "on_each_pair's_order": {"agree": 21, "disagree": 0}, "mean_difference": -0.657, "mean_absolute_difference_as_percent_of_the_mean_size": 6.7, "mean_absolute_difference_in_changes_between_members_as_percent_of_their_mean_size": 5.6}, "PBEsol against r²SCAN+rVV10": {"on_each_member's_sign": {"agree": 7, "disagree": 0}, "on_each_pair's_order": {"agree": 21, "disagree": 0}, "mean_difference": 1.31, "mean_absolute_difference_as_percent_of_the_mean_size": 13.4, "mean_absolute_difference_in_changes_between_members_as_percent_of_their_mean_size": 15.3}, "LDA against r²SCAN+rVV10": {"on_each_member's_sign": {"agree": 7, "disagree": 0}, "on_each_pair's_order": {"agree": 21, "disagree": 0}, "mean_difference": 1.94, "mean_absolute_difference_as_percent_of_the_mean_size": 19.9, "mean_absolute_difference_in_changes_between_members_as_percent_of_their_mean_size": 19.3}}}, {"quantity": "the wurtzite phase's C33, in GPa", "methods_and_checks": ["DFT, for one domain at 0 K, from structures that the learned potential PET-MAD proposed. Each functional has its own relaxations. Against measurements, the stiffness of stress-free cells in r²SCAN+rVV10 had errors of −16 to +14% (19 values) in AlN and its alloys."], "members": [{"member": "-3%", "r²SCAN+rVV10": 401.0, "r²SCAN": 399.0, "PBEsol": 372.0, "LDA": 391.0}, {"member": "-2%", "r²SCAN+rVV10": 375.0, "r²SCAN": 373.0, "PBEsol": 347.0, "LDA": 364.0}, {"member": "-1%", "r²SCAN+rVV10": 349.0, "r²SCAN": 348.0, "PBEsol": 322.0, "LDA": 337.0}, {"member": "0%", "r²SCAN+rVV10": 323.0, "r²SCAN": 322.0, "PBEsol": 296.0, "LDA": 310.0}, {"member": "1%", "r²SCAN+rVV10": 296.0, "r²SCAN": 296.0, "PBEsol": 270.0, "LDA": 282.0}, {"member": "2%", "r²SCAN+rVV10": 269.0, "r²SCAN": 270.0, "PBEsol": 243.0, "LDA": 253.0}, {"member": "3%", "r²SCAN+rVV10": 240.0, "r²SCAN": 242.0, "PBEsol": 213.0, "LDA": 221.0}], "agreement": {"margin": 1.5, "all methods": {"on_each_member's_sign": {"agree": 7, "disagree": 0}, "on_each_pair's_order": {"agree": 21, "disagree": 0}}, "r²SCAN against r²SCAN+rVV10": {"on_each_member's_sign": {"agree": 7, "disagree": 0}, "on_each_pair's_order": {"agree": 21, "disagree": 0}, "mean_difference": -0.429, "mean_absolute_difference_as_percent_of_the_mean_size": 0.4, "mean_absolute_difference_in_changes_between_members_as_percent_of_their_mean_size": 2.5}, "PBEsol against r²SCAN+rVV10": {"on_each_member's_sign": {"agree": 7, "disagree": 0}, "on_each_pair's_order": {"agree": 21, "disagree": 0}, "mean_difference": -27.1, "mean_absolute_difference_as_percent_of_the_mean_size": 8.4, "mean_absolute_difference_in_changes_between_members_as_percent_of_their_mean_size": 1.7}, "LDA against r²SCAN+rVV10": {"on_each_member's_sign": {"agree": 7, "disagree": 0}, "on_each_pair's_order": {"agree": 21, "disagree": 0}, "mean_difference": -13.6, "mean_absolute_difference_as_percent_of_the_mean_size": 4.2, "mean_absolute_difference_in_changes_between_members_as_percent_of_their_mean_size": 5.2}}}]}